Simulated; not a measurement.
{"defect": "interstitial H", "place": "0.0 Å into the Si₀.₇₅Ge₀.₂₅ from interface 1, the upper (001) face of Si₀.₇₅Ge₀.₂₅ under SiO₂", "stack": "HfO₂/SiO₂ on Si₀.₇₅Ge₀.₂₅(001)", "series": ["interstitial H in a stack of HfO₂/SiO₂ on Si₀.₇₅Ge₀.₂₅(001), by its depth at interface 1, the upper (001) face of Si₀.₇₅Ge₀.₂₅ under SiO₂"], "model": "The clean cell has 289 atoms and is 10.9 × 10.9 Å in the plane. It repeats 16 Å of Si₀.₇₅Ge₀.₂₅, 6 Å of amorphous SiO₂, 10 Å of amorphous HfO₂ and 6 Å of amorphous SiO₂, with no vacuum. The cell is a periodic stack of 16 Å of Si₀.₇₅Ge₀.₂₅(001), at Si's r²SCAN lattice in the plane, and 10 Å of amorphous HfO₂, of about 9.5 g/cm³, with 6 Å of amorphous SiO₂ between them on each side. The alloy is ordered, and its outermost plane on each face is all Si. The channel's two faces have 24 Si–O and 4 Si–H bonds, and 2 Si–Si between their own atoms. The film has just enough oxygen to close every shell. The learned potentials NEP89 and PET-MAD melted the film and cooled it over about 160 ps, with restraints that kept the faces' chosen bonds, the layers and a small dipole, and kept it from crystallising. It was chosen from several such quenches for a clean gap and a weak field in the channel, in r²SCAN, as HfO₂/SiO₂ on Si(001), whose elements were then changed. r²SCAN made and undid 12 defects in it, to let it settle, and relaxed its atoms and its period. A real interface has many local structures, and this is only one model.", "method": "Plane-wave PAW DFT in our DFT code, with waves that fade out about a cutoff of 510 eV and end at 561, the one k-point (¼, ¼, ¼) and 0.01 eV of Gaussian smearing. The meta-GGA r²SCAN and the screened hybrid HSE06 each relaxed all the atoms, at a fixed lattice. The learned potential PET-MAD, which knows no charge, relaxed 72 starts near this site and proposed 30 forms. Rough neutral single points, and then the relaxed states' orbitals, suggested which charges could be stable with the Fermi level between about -1.6 and 2.5 eV on HSE06's scale below. No charge past ±4 was tried, nor past ±2 in a cell that differs from the clean one only by an O atom or an added H. r²SCAN relaxed the likeliest forms, and some that were built by rule, with the charge +1, 0 or −1. In each charge that it held, it also relaxed any new form among the lowest two that another learned potential found from those forms and 32 or more distortions. That search had two rounds, whose starts and forms are counted together, repeats included. The second had more and other distortions, and handed up to twice as many forms to r²SCAN. HSE06 relaxed the lowest of them and further starts, with the charge +1, 0 or −1. Each charge's lowest state was then solved again, in every functional, with a free spin and a search for lower electronic states. A charge counts only if it stays at the defect. Its periodic images are removed by this study's own solution of Komsa and Pasquarello's model, with a Gaussian charge and a fitted dipole between layers of calculated permittivity, lined up at the far atoms. As a check, HSE06 relaxed each state again in a cell of twice the area, without that search. A layer's band edges are calculated apart, in the same functional on a k-mesh, and lined up by the potential at its inner atoms. They are the bulk material's, and lack a thin layer's confinement, though a monolayer's are those of the lone sheet. A crystal's have r²SCAN's shift from spin–orbit coupling, which nothing else has, and a glass's lie in the tails of its bands. No energy has vibrations or temperature.", "known_errors": "Against 10 measured levels of dangling bonds at Si and SiC under SiO₂, HSE06 was 0.58 eV off on average (28% of the gap). That failed our check, as it did no better between like cases than predicting no change. On Si its +1/0 levels were on average 0.31 eV too low (28%), and its 0/−1 levels 0.13 eV too high (12%). On SiC those of a C adatom over a second-layer C, which may not be the measured centre, were 2.01 eV too high (62%). Against 46 measured levels of main-group defects in bulk crystals, placed in the middle of such stacks' channels, HSE06 gave a value for 43, and was 0.13 eV off on average (7% of the gap). That missed our marks, but beat predicting no change between like cases. Against 24 measured levels of transition metals placed likewise, HSE06 was 0.18 eV off on average (13% of the gap). That passed our check. Against 9 measured levels in insulators, which are less surely assigned, HSE06 gave a value for 7, and was 0.54 eV off on average (8% of the insulator's calculated gap), mostly too low. That missed our marks, but beat predicting no change between like cases. Against 36 measured valence offsets at insulators, HSE06 was 0.73 eV off on average (36% of their size), mostly too low. That missed our marks, but beat predicting no change between like cases. HSE06's isotropic hyperfine couplings were a median of 22% from 9 measured ones. That missed our marks, but beat predicting no change between like cases. This stack's HSE06 barrier for holes from amorphous HfO₂ into amorphous SiO₂, as a mean over its interfaces, is 0.54 eV (53%) under the median of 2 laboratories' measurements. A 4×4 k-mesh moved r²SCAN's formation energies of seven defects by up to 0.03 eV (about 1%) in a stack on Si that is 12 Å wide, and a Si vacancy's by 0.18 eV (about 5%) in one of 11 Å. The search for forms had one round unless the method says two, and it can miss a lower one, above all in a glass. After one round, a harder search put some charge over 0.1 eV lower in r²SCAN in 18 of 70 random defects, by 0.55 eV on average (19% of those formation energies) and up to 1.3. After two, a third round did so in 8 of 50 others, by 0.47 eV on average (23% of those formation energies) and up to 1.0. A state with fewer than two unpaired electrons had our DFT code's light search for lower electronic states, and its standard one lowered none of 180 such states. In 139 defects, VASP's r²SCAN levels on the same structures differed by 0.02 eV on average (0.8% of the first layer's HSE06 gap).", "conventions": "Edges, levels and orbitals count from each functional's own valence edge of Si₀.₇₅Ge₀.₂₅, where that layer comes nearest to the defect. A formation energy has the Fermi level there, and exchanges atoms with H₂ molecules. Atoms keep their numbers in the clean stack. The near atoms' places count from the defect's centre, with z across the layers. Each is at its periodic image nearest that, so a bond may cross the cell's edge. An IAO charge is an atom's charge in our DFT code's intrinsic atomic orbitals. A distortion includes any shift of whole layers against each other, which so small a cell can exaggerate.", "band_edges_eV": {"HSE06": {"Si₀.₇₅Ge₀.₂₅": {"valence": 0.0, "conduction": 0.91}, "amorphous SiO₂": {"valence": -4.22, "conduction": 3.26}, "amorphous HfO₂": {"valence": -3.45, "conduction": 2.1}}, "HISS": {"Si₀.₇₅Ge₀.₂₅": {"valence": 0.0, "conduction": 1.17}, "amorphous SiO₂": {"valence": -4.73, "conduction": 3.81}, "amorphous HfO₂": {"valence": -3.9, "conduction": 2.45}}, "TASK": {"Si₀.₇₅Ge₀.₂₅": {"valence": 0.0, "conduction": 0.84}, "amorphous SiO₂": {"valence": -3.99, "conduction": 4.51}, "amorphous HfO₂": {"valence": -3.18, "conduction": 2.13}}, "r²SCAN": {"Si₀.₇₅Ge₀.₂₅": {"valence": 0.0, "conduction": 0.57}, "amorphous SiO₂": {"valence": -3.6, "conduction": 2.76}, "amorphous HfO₂": {"valence": -2.92, "conduction": 1.53}}, "G₀W₀ from HSE06, in the bulk crystal, on HSE06's scale, with no like correction to the defect's levels": {"known_error": "G₀W₀'s edges aren't shown to be better than the hybrids'.", "Si₀.₇₅Ge₀.₂₅": {"valence": -0.55, "conduction": 0.63}}}, "lowest held charges as the Fermi level rises through the gap of Si₀.₇₅Ge₀.₂₅": {"HSE06": ["+1", "0", "−1"], "HISS": ["+1", "0", "−1"], "TASK": ["+1", "0", "−1"], "r²SCAN": ["+1", "0", "−1"]}, "charge_transition_levels": [{"charges": "+1/0", "eV": {"HISS": 0.6, "TASK": 0.34, "r²SCAN": 0.25}, "against Si₀.₇₅Ge₀.₂₅": {"in the gap": ["HSE06", "HISS", "TASK", "r²SCAN"]}, "in_HSE06": {"both_charges_can_be_the_lowest": true, "mass_weighted_distortion_angstrom_root_u": 6.3, "that without the shift of the whole Si₀.₇₅Ge₀.₂₅ against the rest": 4.1, "note": "The two charges differ in their bonds, so the distortion and any relaxation energy include that rebonding, which may have a barrier.", "from the edges of Si₀.₇₅Ge₀.₂₅, eV": {"over_valence": 0.5, "under_conduction": 0.41}, "from the edges of amorphous SiO₂, eV": {"over_valence": 4.72, "under_conduction": 2.75}, "from the edges of amorphous HfO₂, eV": {"over_valence": 3.96, "under_conduction": 1.6}, "at the fixed atoms of charge +1": {"vertical_level_eV": 0.88, "relaxation_energy_eV": 0.37}, "at the fixed atoms of charge 0": {"vertical_level_eV": 0.15, "relaxation_energy_eV": 0.35}, "eV in a cell of twice the area": 0.57}}, {"charges": "0/−1", "eV": {"HISS": 1.01, "TASK": 0.41, "r²SCAN": 0.47}, "against Si₀.₇₅Ge₀.₂₅": {"in the gap": ["HSE06", "HISS", "TASK", "r²SCAN"]}, "in_HSE06": {"both_charges_can_be_the_lowest": true, "mass_weighted_distortion_angstrom_root_u": 7.4, "that without the shift of the whole Si₀.₇₅Ge₀.₂₅ against the rest": 5.5, "note": "The two charges differ in their bonds, so the distortion and any relaxation energy include that rebonding, which may have a barrier.", "from the edges of Si₀.₇₅Ge₀.₂₅, eV": {"over_valence": 0.7, "under_conduction": 0.21}, "from the edges of amorphous SiO₂, eV": {"over_valence": 4.92, "under_conduction": 2.55}, "from the edges of amorphous HfO₂, eV": {"over_valence": 4.16, "under_conduction": 1.4}, "at the fixed atoms of charge 0": {"vertical_level_eV": 1.19, "relaxation_energy_eV": 0.49}, "eV in a cell of twice the area": 0.65}}], "U = E(q+1) + E(q−1) − 2E(q), in eV, by q": {"0": {"HSE06": 0.2, "HISS": 0.41, "TASK": 0.06, "r²SCAN": 0.22}}, "agreement_of_the_functionals": {"formation_energies_of_one_sign": "3 of 3"}, "run_times": ["r²SCAN relaxation in our DFT code, 27 runs (289 to 290 atoms): 197 to 1,374 s each on 16 vCPUs (AMD EPYC, AMD EPYC 9755, Intel Xeon, Intel Xeon 6975P-C).", "search of the defect's forms with the learned potential PET-MAD, 2 runs (290 atoms): 536 to 549 s each on 16 vCPUs (AMD EPYC).", "r²SCAN single point with a search for lower states in our DFT code, 4 runs (289 to 290 atoms): 228 to 271 s each on 32 vCPUs (AMD EPYC).", "r²SCAN rough single points on the proposed forms in our DFT code, 8 runs (290 atoms): 168 to 443 s each on 16 vCPUs (AMD EPYC, AMD EPYC 9755, Intel Xeon, Intel Xeon Platinum 8488C).", "r²SCAN relaxation in our DFT code, 8 runs (290 atoms): 215 to 891 s each on 32 vCPUs (AMD EPYC, Intel Xeon).", "relaxations with a learned potential, and not DFT, 6 runs (290 atoms): 8 to 13 s each on one shared H100.", "HSE06 relaxation in our DFT code, 6 runs (289 to 290 atoms): 514 to 1,165 s each on 32 vCPUs (AMD EPYC, AMD EPYC 9755, Intel Xeon).", "HSE06 single point with a search for lower states in our DFT code (289 atoms): 87 s on one H200.", "HSE06 single point with a search for lower states in our DFT code, 6 runs (290 atoms): 74 to 245 s each on one H100.", "HISS single point with a search for lower states in our DFT code, 4 runs (289 to 290 atoms): 100 to 109 s each on one H100.", "TASK single point with a search for lower states in our DFT code, 3 runs (290 atoms): 22 to 25 s each on one H100.", "TASK single point with a search for lower states in our DFT code (289 atoms): 222 s on 32 vCPUs (AMD EPYC).", "r²SCAN relaxation in our DFT code (289 atoms): 16 s on one H100.", "HSE06 relaxation in our DFT code, 4 runs (578 to 579 atoms): 75 to 165 s each on one H100."]}